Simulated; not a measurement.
{"formula": "WO2(TeO3)", "space_group": "Cc", "property": "spin–orbit splittings at the band edges", "method": {"name": "r²SCAN with spin–orbit coupling", "program": "dft", "known_error": "In our tests on 11 semiconductors with no atom heavier than tellurium, r²SCAN's split-off energies were typically 5% under the measured ones (in Carrier and Wei, arXiv:cond-mat/0403409), while its gaps are usually too narrow, and its spin splittings have had only one test against measurement (Sakano et al., arXiv:1205.3005)."}, "notes": ["The bands, and so the gap, were made self-consistent with spin–orbit coupling, with no atom moved.", "Coordinates of k are in the reciprocal axes of the conventional cell.", "The remaining notes are on the crystal's structure and ground state.", "The gap in r²SCAN is typically 20 to 30% too narrow, by our tests."], "structure": {"cell": {"a": 8.432, "b": 6.628, "c": 7.568, "beta": 110.94}, "sites": [["W", "4a", 0, 0.0067, 0], ["Te", "4a", 0.0165, 0.4672, 0.7432], ["O", "4a", 0.0249, 0.2836, 0.5506], ["O", "4a", 0.2176, 0.0424, 0.0532], ["O", "4a", 0.2494, 0.446, 0.8841], ["O", "4a", 0.4468, 0.2216, 0.3912], ["O", "4a", 0.4859, 0.4298, 0.7228]], "relaxed_in": "r²SCAN", "starting_structure": "a calculated one from the Alexandria database"}, "values": {"r²SCAN_gap_without_the_coupling_eV": 2.74, "r²SCAN_gap_with_the_coupling_eV": 2.7, "valence_top_at": "Γ", "conduction_bottom_at": "near k = (0.89, 0, 0.03)", "valence_spin_splitting_meV": 0, "valence_spin_splitting_coefficient_α_eV_Å": "under 0.05", "conduction_spin_splitting_meV": 34, "conduction_spin_splitting_coefficient_α_eV_Å": 0.23}, "ground_state": {"method": "r²SCAN", "program": "dft", "energy_above_hull_meV_per_atom": 47, "magnetic_order": "none"}, "notes_on_the_results": {"notes": ["Without the coupling, neither edge is a threefold level that lies clear of the other bands, so no split-off energy is given.", "Spins at the valence edge: the band's two branches lie within 1 meV of each other. Near Γ they have no splitting that is linear in k, or one with a coefficient under 0.05 eV Å. The fit gives about 0.044, which is too small to be resolved here.", "Spins at the conduction edge: the band's two branches lie 34 meV apart. The edge lies 0.083 Å⁻¹ from the zone-boundary point k = (1, 0, 0), where time reversal makes them meet, and 9.7 meV lower than the band there. Near that point they part by 2αk, with a linear coefficient α of 0.23 eV Å roughly along [1 0 0], 0.11 along [0 1 0], and next to nothing at right angles to both. The spins circle round the point at right angles to k, in Rashba's pattern. Their component along any one axis makes up at most 80% of their squared length, with each direction of k weighted by its splitting squared. Rashba's pattern makes up 88% of the spins' squared length, with the same weights."]}, "run_times": {"this_property": ["r²SCAN+SOC single point with band energies (14 atoms, 48 k-points, with a search for the band edges over many further k-points): 35 s on 16 vCPUs (AMD EPYC)."]}}